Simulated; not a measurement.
{"formula": "TiP2S6", "space_group": "Fdd2", "property": "surface energy and band edges", "of": {"face": "(1 0 0)", "termination": "half a plane of S, with S at 0.10 Å, P at 0.71 Å, half a plane of S at 1.71 Å and Ti at 1.84 Å beneath it as cut"}, "method": {"name": "r²SCAN on a slab, with HSE06 for the band edges that are marked so", "program": "dft", "known_error": "In our tests on ten faces, ionisation energies were on average 0.4 eV off in HSE06 and 0.8 in r²SCAN, and up to 1.1 and 1.7 too low (MgO), and seven faces' affinities 0.3 and 0.4 eV off on average, and up to 0.9 and 1.2; the surface energy is untested."}, "notes": ["The band edges are the crystal's own, and leave out the face's states in the gap.", "The cut isn't flat, but goes round some atoms.", "The cut breaks 1.7 P–P (2.23 Å) and 1.7 P–S (2.04 Å) bonds per nm², for the two new faces together.", "The slab is bare and stoichiometric. A learned potential (PET-OMat) chose its cut and starting positions, from which r²SCAN relaxed it, with its middle held. A reconstruction may have been missed.", "The remaining notes are on the crystal's structure and ground state.", "The gap in r²SCAN is typically 20 to 30% too narrow, by our tests."], "caution": "Some of these results are doubtful; see the notes after them.", "values": {"surface_energy_J_per_m2": 0.18, "ionisation_energy_eV": 6.31, "electron_affinity_eV": 4.67, "ionisation_energy_hse06_eV": 6.65, "electron_affinity_hse06_eV": 4.26, "gap_at_face_eV": 1.53, "empty_surface_states_below_conduction_bottom_eV": 0.12, "tensile_surface_stress_averaged_over_directions_N_per_m": 0.2, "outer_atoms_move_out_from_slab_middle_A": {"S": 0.34}}, "structure": {"cell": {"a": 7.944, "b": 11.28, "c": 21.172}, "sites": [["Ti", "8a", 0, 0, 0], ["P", "16b", 0.1086, 0.0626, 0.1634], ["S", "16b", 0.0188, 0.2292, 0.1738], ["S", "16b", 0.0308, 0.2723, 0.3293], ["S", "16b", 0.016, 0.2157, 0.9864]], "relaxed_in": "r²SCAN", "starting_structure": "a measured one from the Crystallography Open Database", "slab": {"atoms": 90, "thickness_A": 19.9, "surface_cell": {"a": 11.28, "b": 11.99, "gamma": 118.0}}}, "ground_state": {"method": "r²SCAN", "program": "dft", "energy_above_hull_meV_per_atom": 0, "magnetic_order": "none"}, "notes_on_the_results": {"notes": ["Relaxing forms new P–S bonds of 2.05 Å in place of severed ones.", "It moves S atoms by up to 1.3 Å, so the values are of a face that has rearranged, and may no longer end as it was cut.", "Another cut of this face gives 0.17 J/m².", "The remaining notes are on the crystal's structure and ground state.", "Its volume ends 9% larger and its cell's a ends 7% longer than in the measured structure from which it began, which is beyond the usual error."]}, "run_times": {"this_property": ["The learned potential PET-OMat, first guess at the structure, which DFT may not use (18 atoms): 9 s on 4 vCPUs (AMD EPYC).", "The learned potential PET-OMat, screening and relaxations of candidate slabs, 3 runs (at most 128 atoms): from 2.2 min (1 face) to 9.0 min (14 faces) on 16 vCPUs (AMD EPYC), summing to 13 min.", "r²SCAN single point, 20 runs: from 10 s (36 atoms, 16 k-points) to 4.9 min (108 atoms, 20 k-points, cell with vacuum) on 16 vCPUs, summing to 28 min.", "r²SCAN single point, 3 runs (18 atoms): from 20 s to 29 s (both of those: 24 k-points) on 4 vCPUs (Intel Xeon), summing to 75 s.", "r²SCAN relaxation in a fixed cell, 9 runs (cell with vacuum): from 63 s (54 atoms, 4 k-points, 7 steps) to 8.3 min (108 atoms, 12 k-points, 5 steps) on 16 vCPUs (Intel Xeon), summing to 27 min.", "r²SCAN single point with band energies, 4 runs (cell with vacuum): from 2.4 min (90 atoms, 4 k-points, bands at 14 k-points) to 11 min (108 atoms, 20 k-points, bands at 14 k-points) on 16 vCPUs (Intel Xeon), summing to 19 min.", "r²SCAN single point with band energies, 2 runs (18 atoms, bands at 1 k-point): 15 s (24 k-points) and 15 s (3×3×3 k-mesh) on 4 vCPUs (Intel Xeon).", "HSE06 single point with band energies (18 atoms, 24 k-points, bands at 3 k-points): 56 s on 16 vCPUs (Intel Xeon).", "HSE06 single point, 4 runs (cell with vacuum): from 2.4 min (72 atoms, 2 k-points) to 6.0 min (72 atoms, 4 k-points) on 16 vCPUs (Intel Xeon), summing to 17 min.", "Together these used 28 vCPU-hours.", "These runs were for 5 cuts of its faces together."]}}